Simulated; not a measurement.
{"formula": "Sr2V2O7", "space_group": "C2/m", "property": "surface energy and band edges", "of": {"face": "(1 1 0)", "termination": "2 O, with Sr at 0.45 Å beneath it as cut"}, "method": {"name": "r²SCAN on a slab", "program": "dft"}, "notes": ["The cut breaks 13.1 Sr–O (2.50 to 2.54 Å) bonds per nm², for the two new faces together.", "The slab is bare and stoichiometric. A learned potential (PET-OMat) chose its cut and starting positions, from which r²SCAN relaxed it.", "The remaining notes are on the crystal's structure and ground state.", "In our tests on thirteen oxides of pentavalent V, the gap in r²SCAN was from 13% narrower than the measured one to 30% wider, and more often wider."], "caution": "Some of these results are doubtful; see the notes after them.", "values": {"surface_energy_J_per_m2": null, "ionisation_energy_eV": null, "electron_affinity_eV": null}, "structure": {"cell": {"a": 7.604, "b": 9.711, "c": 4.994, "beta": 101.29}, "sites": [["Sr", "4g", 0, 0.3012, 0], ["V", "4i", 0.2186, 0, 0.4168], ["O", "2c", 0, 0, 0.5], ["O", "4i", 0.3717, 0, 0.7096], ["O", "8j", 0.2408, 0.143, 0.2331]], "relaxed_in": "r²SCAN", "starting_structure": "a calculated one from the Alexandria database", "slab": {"atoms": 22, "thickness_A": 11.8, "surface_cell": {"a": 4.99, "b": 6.17, "gamma": 83.1}}}, "ground_state": {"method": "r²SCAN", "program": "dft", "energy_above_hull_meV_per_atom": 26, "magnetic_order": "none"}, "notes_on_the_results": {"notes": ["More than 3.5 Å below the face, neighbouring atoms move 0.6 Å against each other as the slab relaxes, so it may no longer be a piece of this crystal. So its figures are unreliable, and none is given as a value.", "The remaining notes are on the crystal's structure and ground state.", "The crystal lies 26 meV per atom above another structure of this formula, in space group P4_1."], "on_the_method": {"known_error": "None applies, since it gives no value."}}, "run_times": {"this_property": ["The learned potential PET-OMat, first guess at the structure, which DFT may not use (11 atoms): 9 s on 4 vCPUs (Intel Xeon).", "The learned potential PET-OMat, screening and relaxations of candidate slabs, 3 runs (at most 128 atoms): from 68 s (1 face) to 9.2 min (13 faces) on 16 vCPUs, summing to 12 min.", "r²SCAN relaxation in a fixed cell, 6 runs (cell with vacuum): from 13 s (22 atoms, 12 k-points, 8 steps) to 40 s (55 atoms, 9 k-points, 10 steps) on 16 vCPUs (AMD EPYC), summing to 2.5 min.", "r²SCAN single point, 6 runs (cell with vacuum): from 7 s (22 atoms, 20 k-points) to 31 s (55 atoms, 12 k-points) on 16 vCPUs, summing to 1.7 min.", "r²SCAN single point, 5 runs: from 8 s (11 atoms, 75 k-points) to 21 s (33 atoms, 4 k-points, cell with vacuum) on 4 vCPUs (AMD EPYC), summing to 64 s.", "r²SCAN single point with band energies, 2 runs (55 atoms, cell with vacuum): 28 s (12 k-points, bands at 20 k-points) and 47 s (15 k-points, bands at 29 k-points) on 16 vCPUs (AMD EPYC).", "r²SCAN single point with band energies, 2 runs (11 atoms, bands at 1 k-point): 6 s (36 k-points) and 7 s (54 k-points) on 4 vCPUs (AMD EPYC).", "HSE06 single point with band energies (11 atoms, 36 k-points, bands at 4 k-points): 12 s on 16 vCPUs (AMD EPYC).", "HSE06 single point, 2 runs (33 atoms, cell with vacuum): 22 s (6 k-points) and 28 s (4 k-points) on 16 vCPUs.", "Together these used 5.0 vCPU-hours.", "These runs were for 4 cuts of its faces together."]}}